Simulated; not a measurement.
{"formula": "PtRhSnO6", "space_group": "P4_2nm", "property": "Bader charges", "method": {"name": "r²SCAN, with Bader's analysis of the density", "program": "our DFT code", "known_error": "In our tests on over 100 crystals, our DFT code's and VASP's mean charges of an element differed by 0.01 e in the median, and by about 0.3 e at most, in perchlorates, where our DFT code's match a calculation with all the electrons."}, "notes": ["A Bader charge is not an oxidation state: in a salt it's usually smaller, and in an alloy it also counts how the atoms share the space.", "Our own script averages the atoms' charges, and gives any maximum of the density on a bond between two like atoms of a non-metal or metalloid to those atoms.", "The values leave out spin–orbit coupling.", "The remaining notes are on the crystal's structure and ground state.", "The magnetic orders were compared without spin–orbit coupling, which is strong on Rh, and can change which is lowest.", "r²SCAN can choose the wrong magnetic order, or give one to a crystal that really has none."], "caution": "The crystal's structure or ground state is in some doubt; see the notes after the results.", "values": {"mean_charges_e": {"Pt": 1.76, "Rh": 1.68, "Sn": 2.62, "O": -1.01}, "mean_basin_volumes_Å3": {"Pt": 12.3, "Rh": 11.1, "Sn": 9.8, "O": 11.2}}, "structure": {"cell": {"a": 4.592, "c": 9.511}, "sites": [["Pt", "2a", 0, 0, 0], ["Rh", "2a", 0, 0, 0.3359], ["Sn", "2a", 0, 0, 0.6669], ["O", "4c", 0.1866, 0.1866, 0.1681], ["O", "4c", 0.1942, 0.1942, 0.4991], ["O", "4c", 0.1967, 0.1967, 0.8362]], "relaxed_in": "r²SCAN", "starting_structure": "a calculated one from the Alexandria database"}, "ground_state": {"method": "r²SCAN", "program": "our DFT code", "energy_above_hull_meV_per_atom": 48, "magnetic_order": "antiferromagnetic", "kind_of_order_is_decided_in_this_method": false}, "notes_on_the_results": {"notes": ["The remaining notes are on the crystal's structure and ground state.", "The magnetic order is undecided, since the lowest states are too close to rank with confidence.", "The gap depends on the order: in r²SCAN and on the same k-points, another state, with a net moment of 1.0 μB per formula unit, has a gap that is 0.12 eV narrower.", "The ground state's band edges weren't searched for again with spin–orbit coupling, so its gap with that may be too wide.", "Without a U, the gap in r²SCAN of a compound with moments on an open d shell can be several times too narrow."]}, "run_times": {"this_property": ["Our DFT code, r²SCAN single point with Bader charges (36 atoms, 100 k-points, spin-polarised): 42 s on 16 vCPUs (AMD EPYC)."]}}